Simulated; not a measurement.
{"formula": "La2MgRh3Si4", "space_group": "P-4m2", "property": "optical response and colour of a metal", "method": {"name": "r²SCAN", "program": "dft", "known_error": "In our tests on 21 metals, its reflectance near 633 nm missed the measured one by 4 percentage points in the median, but by 19 to 28 in copper, TiN and AuAl₂, and in an earlier test by 38 in VN."}, "notes": ["The spectrum is that of independent particles, without local fields or spin–orbit coupling. The free electrons' damping isn't calculated, but taken as 0.1 eV. The transitions between bands are smeared by 0.1 eV, and their lifetimes, which would smooth peaks and dips, are left out.", "A reflectance is a flat surface's at normal incidence, and the colour is that of its mirror reflection in daylight. They and ε are means over polarisations. The film is free-standing and has that mean ε, and the sunlight is AM1.5G. The sphere is far smaller than the wavelength, and a value for a range is a mean over photon energy.", "r²SCAN misplaces the f levels of La, so the transitions from or to them are unreliable.", "The lowest plasmon is taken as the first energy at which ε₁ rises through zero with an ε₂ under 2, or under 5 if that zero is sharp. The strongest peak of energy loss can lie far higher. Over 8 eV ε₁ often grazes zero, so the plasmon can be many eV wide, and another zero could have counted. Its energy hasn't been tested against measurement."], "structure": {"cell": {"a": 4.239, "c": 10.257}, "sites": [["La", "2g", 0, 0.5, 0.2606], ["Mg", "1a", 0, 0, 0], ["Rh", "1b", 0.5, 0.5, 0], ["Rh", "2g", 0, 0.5, 0.6159], ["Si", "1c", 0.5, 0.5, 0.5], ["Si", "1d", 0, 0, 0.5], ["Si", "2g", 0, 0.5, 0.8533]], "relaxed_in": "r²SCAN", "starting_structure": "a calculated one from the Alexandria database"}, "values": {"unscreened_plasma_energy_of_free_electrons_eV": 3.86, "least_unscreened_plasma_energy_over_polarisations_eV": 2.34, "polarisation_of_plasmon_and_onset": "across c", "lowest_plasmon_eV": 15.51, "interband_onset_eV": null, "reflectance_percent": {"450 nm": 40, "550 nm": 45, "633 nm": 51, "650 nm": 52}, "permittivity_at_633_nm": {"ε1": -2.7, "ε2": 13}, "interband_ε2": {"0.5 eV": 73, "0.75 eV": 48, "1 eV": 31, "1.25 eV": 27, "1.5 eV": 16, "2 eV": 13, "3 eV": 9.6, "5 eV": 7.7}, "plasmonic_quality_−ε1/ε2_at_633_nm": 0.21, "colour_CIELAB": {"L*": 74, "a*": 3, "b*": 7, "C*": 8}, "sunlight_absorbed_by_an_opaque_piece_percent": 42, "daylight_through_a_10_nm_film_percent": 37, "width_of_hyperbolic_range_eV": 0.0, "absorption_of_a_small_sphere_in_water_um2_per_um3": {"400 to 700 nm": 22, "700 to 1350 nm": 6.7}, "mean_interband_ε2_from_800_to_2500_nm": 37}, "ground_state": {"method": "r²SCAN", "program": "dft", "energy_above_hull_meV_per_atom": 85, "magnetic_order": "none"}, "notes_on_the_results": {"notes": ["The free electrons' plasma energy is 3.86 eV (4.4 across c and 2.3 along c). The plasmon is given for light polarised across c, where the crystal conducts best. That polarisation's ε₁ first rises through zero at 2.58 eV, but with an ε₂ of 9.2 that is too damped to count as a plasmon. The lowest zero that is sharp, or has little loss, is the plasmon at 15.51 eV.", "For light polarised across c, the ε₂ of the transitions between bands is already over 1 at 0.3 eV, the lowest energy that is looked at, so no onset is given. A clear window, in which it stays under 1 just above the plasmon, is looked for only where the plasmon lies under 5 eV.", "At 633 nm, depending on the polarisation, it reflects 49% across c and 57% along c, a contrast of 8 points.", "The absorption of a small sphere of it in water has no strong, clear peak between 0.5 and 5 eV, but rises to 51 μm² per μm³ by 5 eV. The sphere's plasmon needs ε₁ near −3.5 and a small ε₂.", "From 6.03 eV to 6.89 eV, ε₁ is negative for one polarisation and positive for another, and that is the widest of several such stretches. But to count as hyperbolic it has to be larger in size than ε₂ in both, and no such range is 0.05 eV wide. Within that stretch it comes nearest at 6.72 eV, where ε is 1.2 + 7.2i across c and −1.4 + 6.7i along c."]}, "run_times": {"this_property": ["r²SCAN single point with independent-particle optics (10 atoms, 300 k-points, 75-point k-mesh for the optics, 146 bands, k·p interpolation between the k-points): 79 s on 4 vCPUs (Intel Xeon)."]}}